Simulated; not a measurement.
{"formula": "NbMoS4", "space_group": "Cmm2", "property": "orbital make-up of the electronic states", "method": {"name": "r²SCAN+rVV10, with Löwdin's projections of the states", "program": "our DFT code", "known_error": "In our tests on 61 crystals, our DFT code and VASP agreed within 0.05 eV on a centre and 1 point on a share nine times in ten, but another choice of orbitals often changes a share by 10 to 60% of itself, and typically moves a centre by 0.1 eV, or by 0.3 for an early metal's d and 0.7 for a metal's p."}, "notes": ["Our DFT code projects the states on free atoms' orbitals, made orthogonal by Löwdin's method, and our own script averages over energy, so counts and shares are approximate.", "A shell's centre is the mean energy of the middle 80% of its filled states, over all its element's atoms, and its marks are the means around their 10% and 90% points. Its count includes its share of the bonds, so a formally empty shell has one too.", "Energies are from the valence-band top, and states are counted down to −17 eV. A shell may have gaps between its marks, so its centre is a mean and needn't be a level. Weight in a distant band can pull a mark far out, and the centre too.", "The shares of the highest filled and the lowest empty state are means over any states that are degenerate with them. Those within 0.3 eV can differ, since a flatter band nearby can outweigh that state.", "The rest of the states lies in shells that aren't named, such as most elements' outer s, or in no orbital, as between the atoms. Most metals' empty p shells aren't projected on, so their neighbours' counts and shares take in part of that weight.", "The remaining notes are on the crystal's structure and ground state.", "r²SCAN+rVV10 can choose the wrong magnetic order, or give one to a crystal that really has none."], "caution": "The crystal's structure or ground state is in some doubt; see the notes after the results.", "structure": {"cell": {"a": 3.273, "b": 12.301, "c": 5.656}, "sites": [["Nb", "2a", 0, 0, 0], ["Mo", "2b", 0, 0.5, 0.4896], ["S", "4e", 0, 0.1238, 0.656], ["S", "4e", 0, 0.3729, 0.1648]], "relaxed_in": "r²SCAN+rVV10", "starting_structure": "a calculated one from the Open Quantum Materials Database"}, "values": {"filled_shells": {"Nb 4d": {"electrons_per_atom": 4.0, "centre_eV": null, "lower_mark_eV": null, "upper_mark_eV": -0.3}, "Mo 4d": {"electrons_per_atom": 5.1, "centre_eV": -2.9, "lower_mark_eV": null, "upper_mark_eV": -0.3}, "S 3p": {"electrons_per_atom": 4.3, "centre_eV": -3.05, "lower_mark_eV": -5.2, "upper_mark_eV": -1.0}}, "shares_within_0.3_eV_of_the_valence_band_top_percent": {"Mo 4d": 37, "S 3p": 29, "Nb 4d": 29, "the rest": 4}, "shares_within_0.3_eV_of_the_conduction_band_bottom_percent": {"Nb 4d": 41, "Mo 4d": 34, "S 3p": 21, "the rest": 4}, "shares_of_the_highest_filled_state_percent": {"Mo 4d": 43, "Nb 4d": 30, "S 3p": 24, "the rest": 3}, "shares_of_the_lowest_empty_state_percent": {"Nb 4d": 41, "Mo 4d": 37, "S 3p": 18, "the rest": 4}}, "ground_state": {"method": "r²SCAN+rVV10", "program": "our DFT code", "energy_above_hull_meV_per_atom": 19, "magnetic_order": "antiferromagnetic"}, "notes_on_the_results": {"notes": ["Part of Nb 4d lies far down, among the s bands, which pull its lower mark down to −9.3 eV, and can pull its centre too, which comes out at −3.05 eV, so neither is given as a value.", "Part of Mo 4d lies far down, among the s bands, which pull its lower mark down to −7.9 eV, so that isn't given as a value.", "The remaining notes are on the crystal's structure and ground state.", "Another structure of this formula, one from the Materials Project in space group Pm, lies 6 meV per atom below the crystal.", "Only some starts reach its moments, and DFT often gives such a metal moments that the real one lacks, so this one's may not be real.", "In r²SCAN+rVV10, a gap as narrow as this crystal's is often half the real one, or less."]}, "run_times": {"this_property": ["Our DFT code, r²SCAN+rVV10 single point with density of states (12 atoms, 294 k-points, 900-point k-mesh for the density of states, spin-polarised): 1.7 min on 16 vCPUs (AMD EPYC)."]}}